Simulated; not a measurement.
{"formula": "Ce2AuP2O", "space_group": "P-1", "property": "relaxed structure and formation energy", "method": {"name": "r²SCAN", "program": "dft", "known_error": "On compounds other than oxides and halides in our tests, it missed measured formation enthalpies by 0.06 eV per atom and volumes by 1.6% on average."}, "notes": ["DFT took every step of the relaxation. No distortion of lower symmetry was looked for, except any that an order of spins or orbitals brings, so the crystal may be unstable against one.", "The values with spin–orbit coupling rest on a further run, with no atom moved and the spins started along c. All the others leave it out.", "The hull is built from a list of measured and predicted phases of these elements, in the same method. Most of those were relaxed by a learned potential and then loosely by DFT, which in a few left the potential's cell as it was.", "In our tests the cohesive energies of 22 transition metals missed by 0.4 eV per atom on average, and a compound carries its elements' errors in proportion.", "A label such as Ce1 counts that element's sites, in the structure's order.", "The formation energy is relative to fcc Ce, fcc Au, black P (measured enthalpies usually start from red P or else from white P, which lies higher) and O₂ molecules.", "r²SCAN leaves the 4f electron of trivalent Ce at the Fermi level, which can make an insulator a metal. A partly filled 4f shell has several states in r²SCAN, and a calculation can end in one that is up to 0.1 eV per atom above the lowest.", "Beside the open 4f shell of trivalent Ce, Eu or Yb, the gap in r²SCAN usually opens at the 4f levels, and was 4 to 8 times too narrow in our tests on five oxides.", "r²SCAN can choose the wrong magnetic order, or give one to a crystal that really has none.", "The moment on Ce is the spin alone, without the orbital moment, which opposes the spin and is usually larger."], "caution": "Some of these results are doubtful; see the notes after them.", "structure": {"cell": {"a": 4.242, "b": 7.897, "c": 7.942, "alpha": 77.72, "beta": 75.15, "gamma": 75.28}, "sites": [["Ce", "2i", 0.1356, 0.1863, 0.0464], ["Ce", "2i", 0.1827, 0.7654, 0.3848], ["Au", "2i", 0.404, 0.3724, 0.2949], ["P", "2i", 0.1519, 0.4745, 0.7332], ["P", "2i", 0.4265, 0.954, 0.6429], ["O", "2i", 0.274, 0.8718, 0.0764]], "relaxed_in": "r²SCAN", "before_relaxation": {"source": "a measured one from the Crystallography Open Database", "space_group": "C2/m", "cell": {"a": 15.152, "b": 4.246, "c": 9.992, "beta": 130.9}, "sites": [["Ce", "4i", 0.1316, 0, 0.311], ["Ce", "4i", 0.1724, 0, 0.7315], ["Au", "4i", 0.4113, 0, 0.1243], ["P", "4i", 0.1485, 0, 0.0277], ["P", "4i", 0.4518, 0, 0.5483], ["O", "4i", 0.2784, 0, 0.6304]]}}, "values": {"formation_energy_eV_per_atom": -1.895, "energy_above_hull_meV_per_atom": 0, "cohesive_energy_eV_per_atom": 5.39, "band_gap_eV": 0.08, "gap_is_direct": false, "least_direct_gap_eV": 0.2, "density_g_per_cm3": 7.51, "volume_Å3_per_atom": 20.47, "magnetic_order": "ferromagnetic", "kind_of_order_is_decided_in_this_method": false, "net_moment_μB_per_formula_unit": 2.0, "formation_energy_with_spin_orbit_eV_per_atom": -1.9, "band_gap_with_spin_orbit_eV": 0.07, "dimensions_of_bonding": 3, "is_polar": false, "nearest_neighbours_Å": {"P–P": 2.21, "Ce–O": 2.38, "Au–P": 2.4}, "neighbours": {"Ce1": "3 O (2 at 2.38 and 1 at 2.41 Å), 4 P at 2.99 to 3.31 Å and 2 Au at 3.25 and 3.39 Å [1 more P at 3.81 Å]", "Ce2": "1 O at 2.38 Å, 6 P at 2.97 to 3.26 Å and 3 Au (1 at 3.18, 1 at 3.29 and 1 at 3.30 Å) [1 more P at 3.49 Å]", "Au": "3 P (1 at 2.40, 1 at 2.43 and 1 at 2.47 Å) and 5 Ce at 3.18 to 3.39 Å [AuP₃ trigonal plane]", "P1": "2 Au at 2.40 and 2.43 Å (123° apart) and 5 Ce at 2.99 to 3.31 Å", "P2": "1 P at 2.21 Å, 1 Au at 2.47 Å (P–P–Au 110°) and 5 Ce at 2.97 to 3.30 Å", "O": "4 Ce (3 at 2.38 and 1 at 2.41 Å)"}, "shortest_distances_of_other_pairs_Å": {"Ce–Ce": 3.69}, "lowest_mixture_of_other_formulas": [{"formula": "CePO", "space_group": "Cmcm", "share_of_atoms": 0.5, "formation_energy_eV_per_atom": -2.55, "structure_is_by_analogy": true}, {"formula": "CeP", "space_group": "Fm-3m", "share_of_atoms": 0.333, "formation_energy_eV_per_atom": -1.767, "structure_is_from": "the Materials Project"}, {"formula": "Au", "share_of_atoms": 0.167}], "energy_above_that_mixture_meV_per_atom": -31}, "measured": ["Measured at an unlisted temperature, in space group C2/m: a = 15.152 Å, b = 4.246 Å, c = 9.992 Å and β = 130.90° (Bartsch et al., Inorganic Chemistry, 2013; COD 4333895). The relaxed volume is 1.1% larger. The relaxed crystal is less symmetric than the measured one: its cell's shape differs by strains of up to 1.8%, and its atoms are displaced by up to 0.11 Å.", "Measured on Ce2P2AuO (C2/m): volume 20.25 Å³/atom (293 K, diffraction)."], "notes_on_the_results": {"notes": ["The crystal's relaxation began in space group C2/m with 12 atoms in the primitive cell, and didn't keep that symmetry.", "Through its 4 P and 3 O, Ce1 shares a face with 1 Ce, edges with 8 Ce and 2 Au, and corners with 6 Ce and 2 Au. Through its 6 P and 1 O, Ce2 shares a face with 1 Ce, edges with 9 Ce and 2 Au, and corners with 6 Ce and 5 Au. Through its 3 P, Au shares edges with 4 Ce, and corners with 7 Ce and 2 Au (Au–P–Au 123°).", "Started from a learned potential's guess instead, DFT relaxes the crystal into another form, which isn't clearly lower.", "Another structure of this formula, a measured one (COD 4333895) in space group C2/m, lies 1 meV per atom above the crystal, which counts as a tie, and has nearly the same volume.", "The magnetic order is undecided, since an order that lay near or below parallel spins in rougher runs has no final run on this structure.", "The band gap is indirect, from a point near k = (0.05, 0.31, 0.41) to a point near k = (0.09, 0.16, −0.28). Both edges of the gap belong to the majority spin. The least direct gap within one spin lies at a point near k = (0.08, 0.17, −0.33). Here k is in the reciprocal axes of the conventional cell.", "Spin–orbit coupling changes the gap by at most a third, and on average narrows the direct gaps by under a third of the least one, so the bands are taken not to be inverted by it."]}, "run_times": {"relaxation_and_ground_state": ["r²SCAN single point, 4 runs (12 atoms): from 68 s (135 k-points, light settings) to 4.0 min (40 k-points, spin-polarised) on 4 vCPUs (AMD EPYC), summing to 10 min.", "r²SCAN single point, 74 runs (spin-polarised): from 39 s (12 atoms, 135 k-points, light settings) to 50 min (24 atoms, 72 k-points, light settings) on 16 vCPUs (AMD EPYC), summing to 7.7 h.", "r²SCAN single point, 7 runs (24 atoms, spin-polarised): from 26 min (200 k-points) to 2.3 h (240 k-points) on 32 vCPUs, summing to 9.6 h.", "r²SCAN relaxation, 10 runs (spin-polarised): from 3.1 min (12 atoms, 160 k-points, 8 steps) to 29 min (12 atoms, 160 k-points, 23 steps) on 16 vCPUs (AMD EPYC), summing to 2.0 h.", "r²SCAN relaxation, 6 runs (spin-polarised): from 19 min (24 atoms, 45 k-points, 7 steps) to 95 min (24 atoms, 80 k-points, 11 steps) on 32 vCPUs, summing to 4.8 h.", "r²SCAN relaxation, with its SCF unconverged, 9 runs (spin-polarised): from 1.9 min (12 atoms, 81 k-points) to 13 min (24 atoms, 80 k-points) on 16 vCPUs (AMD EPYC), summing to 53 min.", "r²SCAN single point, with its SCF unconverged, 6 runs (24 atoms, spin-polarised): from 9.4 min to 44 min (both of those: 240 k-points) on 16 vCPUs (AMD EPYC), summing to 2.1 h.", "r²SCAN single point with band energies, 4 runs (12 atoms, spin-polarised): from 9.1 min (64 k-points, bands at 22 k-points) to 19 min (176 k-points, bands at 301 k-points) on 16 vCPUs (AMD EPYC), summing to 63 min.", "r²SCAN+SOC single point with band energies, 2 runs (12 atoms, 64 k-points): 42 min (bands at 22 k-points) and 57 min (with a search for the band edges over many further k-points) on 16 vCPUs (AMD EPYC).", "Together these used 707 vCPU-hours."]}}